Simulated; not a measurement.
{"molecule": "Ge(CH2tBu)Cl3", "what": "The cross section and rate for the ionisation of trichloro(neopentyl)germane by electrons, with its polarisability, in the gas", "formula": "C5H11Cl3Ge", "ligands": {"CH2tBu": "neopentyl"}, "about": "Each species is calculated as one molecule in vacuum, in its lowest form found. Molecules are chosen to fill series, and some have never been made.", "series": ["The ions of M(CH2tBu)Cl3, in the gas", "The ions of GeCl3X, in the gas"], "method": {"structure": "The lowest form found of the neutral, a singlet, from starts that the learned potential OrbMol-v2 proposed. It was relaxed in ωB97X-D3(BJ), in PySCF.", "cross_section": "The binary-encounter-Bethe (BEB) model of Kim and Rudd (Phys. Rev. A 50, 3954), a formula with no fitted constant, on the binding and kinetic energies of Hartree–Fock orbitals from PySCF 2.15.1. Those are in def2-TZVP. The level with the largest share (96%) of the orbital that ωB97X-D3(BJ)'s ion lacks is moved to ωB97M-V's vertical ionisation energy, as is any that lies above that, and the others keep Hartree–Fock's energies, which are often too deep. The rates depend strongly on those levels, so they're rougher than the peak. It's the total over all the ions that a collision gives, but leaves out excitation followed by autoionisation. Orbitals of like energies are listed together. Atoms beyond Ne have that basis uncontracted, and SBKJC core potentials, after Huo and Kim (Chem. Phys. Lett. 319, 576). Ionisation from those cores is left out.", "on_G₀W₀'s_levels": "The same sum, on ωB97X-D3(BJ)'s orbitals in that basis, with their binding energies from PySCF's G₀W₀ (density-fitted, by analytic continuation), and with no level moved. Each estimates a band of the photoelectron spectrum, without spin–orbit coupling, though beyond about 20 eV a real band often breaks up into satellites. Levels that DFT puts deeper than 40 eV only keep DFT's energies, and are marked so. A level's make-up is Löwdin's, in the free atoms' orbitals.", "dipole_and_polarisability": "ωB97M-V without its VV10 term, in PySCF, with all electrons in x2c-TZVPPall and diffuse functions. The polarisability is the electronic part alone, from the dipole in small static fields."}, "checks_against_measurements": ["On 13 measured peak cross sections of main-group molecules (etchants, CO2 and halides of Si, Ga, Ge and Sn), BEB on Hartree–Fock's levels is off by a mean of 1.54 Å² (20.6%), and it misses the limits that were set beforehand (20% in values, 50% in their differences, and 85% of those with the right sign). Its mean signed error is -9.8%, and its largest is 3.71 Å². Its differences between related molecules are 38% off, and 10 of the 11 that are clearly not zero have the right sign. On those 13, BEB on G₀W₀'s levels is off by 22.7%, and misses the limits too. On 7 more (alcohols, oxides of nitrogen and C2H2), which are too few to judge, the two are off by 12.5% and 20.6%, or 16.1% and 19.5% with a rough value for SiMe4.", "The rates, and the cross sections away from the peak, aren't checked.", "On 240 measured photoelectron bands up to 20 eV, of 50 small closed-shell molecules with no metal (matched in order), G₀W₀ is off by a mean of 0.24 eV (1.6%) and at most 1.0 eV, which passes the limit of 3% that was set beforehand. On 58 measured first bands of closed shells, many with heavy atoms, G₀W₀ is off by a mean of 0.15 eV (1.3%) and at most 0.5 eV, which passes the limit of 3% that was set beforehand. Radicals' aren't checked.", "On 16 measured polarisabilities (of hydrides, halides, three metallocenes and OsO4), ωB97M-V is off by a mean of 0.31 Å³ (3.6%), which passes the limit of 6% that was set beforehand, as do its trends. It had no case like this one, so this counts as unchecked."], "vertical_ionisation_energy_eV": {"ωB97M-V": 10.65, "PBE0-D3(BJ)": 10.25, "r²SCAN-D4": 9.96, "B2GP-PLYP-D3(BJ)": 10.55}, "Hartree–Fock_orbitals_[binding_eV,kinetic_eV,electrons]": [[11.7, 30.3, 2, "moved to the ionisation energy"], [12.5, 25.3, 6], [13.0, 30.4, 4], [13.2, 26.1, 4], [13.6, 29.9, 2], [14.1, 24.3, 2], [14.4, 27.1, 4], [14.9, 22.8, 4], [15.3, 25.0, 2], [15.9, 24.6, 2], [16.7, 25.2, 2], [17.4, 24.9, 4], [19.1, 20.3, 2], [20.7, 32.4, 2], [25.8, 34.1, 6], [29.5, 14.7, 4], [30.5, 24.9, 2], [30.9, 21.8, 2], [305.9, 435.9, 10]], "BEB_cross_section_Å²": {"12 eV": 0.159, "15 eV": 1.97, "20 eV": 7.55, "30 eV": 15.8, "50 eV": 22.7, "70 eV": 24.1, "100 eV": 23.4, "200 eV": 18.4, "500 eV": 10.6, "1000 eV": 6.41}, "its_peak": {"eV": 74, "Å²": 24.1}, "BEB_rate_coefficient_for_Maxwellian_electrons_m³_per_s": {"kT = 2 eV": {"value": 2.8e-16, "with_the_methods'_highest_and_lowest_ionisation_energies": [2.8e-16, 3.3e-16]}, "kT = 3 eV": {"value": 3.1e-15, "with_the_methods'_highest_and_lowest_ionisation_energies": [3.1e-15, 3.4e-15]}, "kT = 5 eV": {"value": 2.5e-14, "with_the_methods'_highest_and_lowest_ionisation_energies": [2.5e-14, 2.6e-14]}, "kT = 10 eV": {"value": 1.5e-13, "with_the_methods'_highest_and_lowest_ionisation_energies": [1.5e-13, 1.6e-13]}}, "on_G₀W₀'s_levels": {"G₀W₀_levels_[binding_eV,kinetic_eV,electrons,make-up]": [[11.0, 31.1, 2, "44% C 2p, 43% Cl 3p"], [11.7, 25.6, 6, "92% Cl 3p"], [12.1, 31.5, 2, "51% C 2p, 31% Cl 3p"], [12.3, 28.5, 4, "54% Cl 3p, 33% C 2p"], [12.4, 25.9, 2, "71% Cl 3p, 21% C 2p"], [12.7, 30.2, 2, "54% C 2p, 23% H 1s"], [13.3, 26.9, 4, "42% C 2p, 28% H 1s"], [13.6, 27.9, 2, "48% C 2p, 34% H 1s"], [14.0, 22.8, 4, "62% Cl 3p"], [14.4, 25.0, 2, "53% C 2p, 27% H 1s"], [14.9, 24.4, 2, "50% C 2p, 26% H 1s"], [15.5, 25.6, 2, "60% C 2p, 22% H 1s"], [16.1, 25.3, 4, "66% C 2p, 25% H 1s"], [17.6, 24.0, 2, "27% Cl 3p, 23% C 2p"], [18.6, 29.9, 2, "33% C 2p"], [22.7, 34.7, 6, "47% C 2s, 29% H 1s"], [24.8, 14.9, 4, "87% Cl 3s"], [26.1, 30.8, 2, "51% C 2s"], [26.3, 16.4, 2, "56% Cl 3s"], [280.0, 435.5, 10, "99% C 1s", "DFT's"]], "BEB_cross_section_Å²": {"12 eV": 0.207, "15 eV": 3.13, "20 eV": 9.67, "30 eV": 18.9, "50 eV": 26.1, "70 eV": 27.3, "100 eV": 26.3, "200 eV": 20.3, "500 eV": 11.7, "1000 eV": 7.01}, "its_peak": {"eV": 70, "Å²": 27.3}, "BEB_rate_coefficient_for_Maxwellian_electrons_m³_per_s": {"kT = 2 eV": 4.1e-16, "kT = 3 eV": 4.3e-15, "kT = 5 eV": 3.3e-14, "kT = 10 eV": 1.8e-13}, "agreement": "Its first level, at 10.97 eV, is 3% above ωB97M-V's vertical ionisation energy. Its peak is 13% above that on Hartree–Fock's levels, and its rate at kT = 3 eV is 37% above theirs."}, "in_ωB97M-V": {"dipole_moment_D": 3.3, "mean_polarisability_Å³": 19.7}, "atoms_in_ωB97X-D3(BJ)_Å": "Ge 0.000 0.000 0.000; C 4.207 -0.634 -0.626; C 2.836 -0.998 -0.030; C 2.839 -0.689 1.474; C 2.574 -2.494 -0.257; C 1.771 -0.154 -0.762; H 4.226 -0.810 -1.714; H 4.449 0.426 -0.447; H 5.002 -1.245 -0.170; H 2.967 0.389 1.662; H 3.663 -1.223 1.973; H 1.901 -1.008 1.957; H 2.597 -2.739 -1.331; H 3.349 -3.097 0.243; H 1.597 -2.803 0.144; H 1.626 -0.509 -1.795; H 2.092 0.900 -0.832; Cl -0.866 -1.772 0.810; Cl -1.333 0.676 -1.523; Cl -0.072 1.462 1.552", "run_times": ["ωB97X-D3(BJ) relaxations of a neutral species, with its vibrations, and its single points in four functionals and with spin–orbit coupling, and its ions at that structure, its Hartree–Fock orbitals and its dipole in small fields, in PySCF (20 atoms): 1,583 s on 8 vCPUs (AMD EPYC).", "ωB97X-D3(BJ) single points of a neutral and its cation, with the neutral's Hartree–Fock orbitals and G0W0 levels, in PySCF (20 atoms): 288 s on 8 vCPUs (AMD EPYC)."]}